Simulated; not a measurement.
{"formula": "CaZnPF", "space_group": "P4/nmm", "property": "relaxed structure and formation energy", "method": {"name": "r²SCAN", "program": "dft", "known_error": "On compounds other than oxides and halides in our tests, it missed measured formation enthalpies by 0.06 eV per atom and volumes by 1.6% on average. Its competing phases and elements may have used one too. Put on one zero, their energies agreed within 0.13 meV per atom in nine of ten, but about one magnetic run in fifty ended in another state."}, "notes": ["A learned potential took the relaxation's first steps, and DFT finished it. No distortion of lower symmetry was looked for, except any that an order of spins or orbitals brings, so the crystal may be unstable against one.", "The hull is built from a list of measured and predicted phases of these elements, in the same method. Most of those were relaxed by a learned potential and then loosely by DFT, which in a few left the potential's cell as it was.", "The formation energy is relative to fcc Ca, hcp Zn, black P (measured enthalpies usually start from red P or else from white P, which lies higher) and F₂ molecules.", "Our list of phases has no other structure of this formula, so none was compared.", "The gap in r²SCAN is typically 20 to 30% too narrow, by our tests."], "structure": {"origin_choice": 2, "cell": {"a": 3.893, "c": 8.638}, "sites": [["Ca", "2c", 0.25, 0.25, 0.3505], ["Zn", "2a", 0.75, 0.25, 0], ["P", "2c", 0.25, 0.25, 0.8267], ["F", "2b", 0.75, 0.25, 0.5]], "relaxed_in": "r²SCAN", "before_relaxation": {"source": "a calculated one from the Alexandria database", "space_group": "P4/nmm", "origin_choice": 2, "cell": {"a": 3.928, "c": 8.715}, "sites": [["Ca", "2c", 0.25, 0.25, 0.3492], ["Zn", "2a", 0.75, 0.25, 0], ["P", "2c", 0.25, 0.25, 0.826], ["F", "2b", 0.75, 0.25, 0.5]]}}, "values": {"formation_energy_eV_per_atom": -2.083, "energy_above_hull_meV_per_atom": 38, "cohesive_energy_eV_per_atom": 4.04, "band_gap_eV": 1.56, "gap_is_direct": true, "least_direct_gap_eV": 1.56, "density_g_per_cm3": 3.94, "volume_Å3_per_atom": 16.36, "magnetic_order": "none", "dimensions_of_bonding": 3, "is_polar": false, "nearest_neighbours_Å": {"Ca–F": 2.34, "Zn–P": 2.46}, "neighbours": {"Ca": "4 F at 2.34 Å and 4 P at 3.15 Å [CaF₄P₄ square antiprism]", "Zn": "4 P at 2.46 Å and 4 Zn at 2.75 Å [ZnP₄ tetrahedron, angles 105 to 112°]", "P": "4 Zn at 2.46 Å and 4 Ca at 3.15 Å", "F": "4 Ca at 2.34 Å"}, "shortest_distances_of_other_pairs_Å": {"Ca–Zn": 3.6, "Ca–Ca": 3.77}, "lowest_mixture_of_other_formulas": [{"formula": "CaZn2P2", "space_group": "P-3m1", "share_of_atoms": 0.625, "formation_energy_eV_per_atom": -0.847, "structure_is_from": "the Materials Project"}, {"formula": "CaF2", "space_group": "Fm-3m", "share_of_atoms": 0.375, "formation_energy_eV_per_atom": -4.245, "structure_is_from": "the Materials Project"}], "energy_above_that_mixture_meV_per_atom": 38}, "notes_on_the_results": {"notes": ["Through its 4 P and 4 F, Ca shares faces with 4 Ca, edges with 4 Ca and 4 Zn, and corners with 4 Ca and 8 Zn. Through its 4 P, Zn shares edges with 4 Ca and 4 Zn, and corners with 8 Ca and 4 Zn (Zn–P–Zn 105°).", "No moments survive from a start with parallel spins.", "The band gap is direct, at Γ."]}, "run_times": {"relaxation_and_ground_state": ["The learned potential PET-MAD, first guess at the structure, which DFT may not use (8 atoms): 20 s on 4 vCPUs (AMD EPYC).", "r²SCAN single point, 2 runs (8 atoms): 8 s (294 k-points) and 12 s (64 k-points, spin-polarised) on 4 vCPUs (AMD EPYC).", "r²SCAN relaxation (8 atoms, 64 k-points, 6 steps): 11 s on 4 vCPUs (AMD EPYC).", "r²SCAN single point with band energies, 2 runs (8 atoms, 64 k-points): 6 s (bands at 3 k-points) and 11 s (bands at 63 k-points) on 4 vCPUs (AMD EPYC).", "Together these used 4.5 vCPU-minutes."]}}